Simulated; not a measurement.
{"formula": "In2BP3O12", "space_group": "P6_3/m", "property": "the gap and the moments in HISS, a hybrid with two range separations", "method": {"name": "a middle-range hybrid, starting from the crystal as relaxed in r²SCAN", "program": "dft", "run_in": "HISS", "in_general": "HISS has exact exchange only at middle range (Lucero et al., 2012). Spin–orbit coupling and zero-point motion are left out. Allowing for those, in our tests it usually beat HSE06 in main-group semiconductors above 1.5 eV (tetrahedral ones mostly within 0.3), copper and silver halides, and wide-gap ionic crystals, though there it stays too narrow. Narrower gaps were too wide, and transition-metal oxides' by up to 3 eV. The DFT code gives the levels and the moments, and our own scripts find the band edges among them.", "caveats": ["The authors of HISS fitted its three parameters partly to the band gaps of a small set of solids, and this crystal may have been among them."]}, "notes": ["The DFT code calculated the crystal as relaxed in r²SCAN, with no atom moved, in HISS, which has exact exchange only at middle range, on PBE: at most 36%, where two electrons are 0.8 Å apart, and none where they meet or are far apart."], "values": {"band_gap_by_HISS_in_eV": 7.19, "excess_of_the_least_direct_gap_over_the_band_gap_by_HISS_in_eV": 0}, "structure": {"cell": {"a": 8.205, "c": 7.8}, "sites": [["In", "4f", "1/3", "2/3", 0.0447], ["B", "2a", 0, 0, 0.25], ["P", "6h", 0.3501, 0.0417, 0.25], ["O", "6h", 0.0612, 0.1878, 0.25], ["O", "6h", 0.1244, 0.5131, 0.25], ["O", "12i", 0.1542, 0.735, 0.5866]], "relaxed_in": "r²SCAN", "starting_structure": "a measured one from the Crystallography Open Database"}, "notes_on_the_results": {"notes": ["Band gap (HISS): 7.19 eV, direct, at Γ. r²SCAN's own gap is 4.86 eV, and direct."]}, "run_times": {"this_calculation": ["HISS single point with band energies (36 atoms, 3×3×3 k-mesh, bands at 4 k-points): 2.5 min on 16 vCPUs (AMD EPYC)."]}}